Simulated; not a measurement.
{"formula": "Zr2Co3Ga5", "space_group": "Ibam", "property": "electric field gradients and quadrupole couplings", "method": {"name": "r²SCAN", "program": "dft", "known_error": "In our tests on 74 crystals, none a known magnet or with a U, 83 quadrupole couplings lay typically 10% from the measured ones, but small ones can be far off, and in four salts with nearly degenerate d orbitals Fe's Mössbauer splittings were mostly 1.6 to 3 times too large."}, "notes": ["The gradients are for atoms at rest. Vzz is the tensor's principal value of largest size. A coupling is the size of eQVzz/h, for the isotope's tabulated quadrupole moment Q (Stone, IAEA, INDC(NDS)-0833, 2021). A site's number counts its element's sites in the structure's order.", "The gradients are those of the magnetic state, whose order, uneven filling of the orbitals or slight distortion can give a site a gradient or an asymmetry that the structure's symmetry forbids. Where it makes a site's atoms differ, the largest is given. An NQR line leaves out the hyperfine field of that order, which would split it.", "The remaining notes are on the crystal's structure and ground state.", "r²SCAN puts the magnetic metals Cr, Fe and Co too low in energy beside many of their compounds, so one that has been made can seem unstable, most of all where that element is among its competing phases.", "r²SCAN can give a metal moments that are too large, or that the real one lacks, and can choose the wrong order."], "caution": "Some of these results are doubtful; see the notes after them.", "structure": {"cell": {"a": 9.282, "b": 12.238, "c": 5.272}, "sites": [["Zr", "8j", 0.2233, 0.35, 0], ["Co", "4a", 0, 0, 0.25], ["Co", "8j", 0.0786, 0.6512, 0], ["Ga", "4b", 0.5, 0, 0.25], ["Ga", "8g", 0, 0.2008, 0.25], ["Ga", "8j", 0.1885, 0.0841, 0]], "relaxed_in": "r²SCAN", "starting_structure": "a calculated one from the Alexandria database"}, "values": {"sites": {"Zr": {"Vzz_1e21_V_per_m2": 8.66, "asymmetry": 0.1, "isotope": "91Zr", "quadrupole_coupling_size_MHz": 36.9, "highest_NQR_line_MHz": 11.0}, "Co1": {"Vzz_1e21_V_per_m2": 5.87, "asymmetry": 0.68, "isotope": "59Co", "quadrupole_coupling_size_MHz": 59.6, "highest_NQR_line_MHz": 12.1}, "Co2": {"Vzz_1e21_V_per_m2": -2.66, "asymmetry": 0.76, "isotope": "59Co", "quadrupole_coupling_size_MHz": 27.0, "highest_NQR_line_MHz": 5.43}, "Ga1": {"Vzz_1e21_V_per_m2": -10.9, "asymmetry": 0.57, "Vzz_axis": "along b", "isotope": "69Ga", "quadrupole_coupling_size_MHz": 45.1, "highest_NQR_line_MHz": 23.7}, "Ga2": {"Vzz_1e21_V_per_m2": 7.28, "asymmetry": 0.65, "Vzz_axis": "at 70° to its shortest bond (to Co)", "isotope": "69Ga", "quadrupole_coupling_size_MHz": 30.1, "highest_NQR_line_MHz": 16.1}, "Ga3": {"Vzz_1e21_V_per_m2": -9.39, "asymmetry": 0.87, "Vzz_axis": "towards a neighbouring Co", "isotope": "69Ga", "quadrupole_coupling_size_MHz": 38.8, "highest_NQR_line_MHz": 21.7}}}, "ground_state": {"method": "r²SCAN", "program": "dft", "energy_above_hull_meV_per_atom": 51, "magnetic_order": "ferromagnetic", "kind_of_order_is_decided_in_this_method": false}, "notes_on_the_results": {"notes": ["By Löwdin's projections, Ga1's p orbital along the axis of Vzz holds 0.96 electrons, and the two across it 0.74 each on average; Ga2's p orbital along the axis of Vzz holds 0.71 electrons, and the two across it 0.88 each on average; Ga3's p orbital along the axis of Vzz holds 0.94 electrons, and the two across it 0.76 each on average. These counts move charge from anions to cations, so they compare only between sites with like neighbours, and to about 0.03 electron. In our tests such counts followed large changes of a gradient, but not always those of about 10%.", "At Zr, Co1 and Co2, a coarser mesh of k-points may change the gradient by up to a quarter, or by 0.04 × 10²¹ V/m² where it is small.", "Where the asymmetry is near 1, Vzz's sign and axis say little.", "The remaining notes are on the crystal's structure and ground state.", "The magnetic order is undecided, since the lowest states are too close to rank with confidence."]}, "run_times": {"this_property": ["r²SCAN single point with electric field gradients, 2 runs (20 atoms, spin-polarised): 81 s (288 k-points) and 2.4 min (720 k-points) on 16 vCPUs.", "r²SCAN single point (20 atoms, 288 k-points, spin-polarised): 1.9 min on 16 vCPUs (Intel Xeon).", "Together these used 91 vCPU-minutes."]}}